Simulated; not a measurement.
{"formula": "Na3VO2(HIO6)·5H2O", "space_group": "P-1", "property": "effective masses", "method": {"name": "r²SCAN+rVV10 without spin–orbit coupling or phonons, as the bare bands' conductivity masses, averaged over each edge's carriers at 300 K", "program": "The DFT code and BoltzTraP2 26.3.1"}, "notes": ["A carrier's mass is the harmonic mean over directions.", "The distance to the next band is the least at one k-point, among the states within 0.1 eV of the edge.", "A density-of-states mass gives the effective density of states at 300 K, and can lie under the conductivity mass where a band isn't parabolic.", "Values are capped at 50 mₑ. A heavier mass is only rough, and the interpolation's noise can make it far too light.", "Coordinates of k are in the reciprocal axes of the conventional cell.", "The remaining notes are on the crystal's structure and ground state.", "In a chromate or an alkali metal's vanadate, the gap in r²SCAN+rVV10 can be too wide, as four were by 15 to 23% in our tests."], "caution": "Some of these results are doubtful; see the notes after them.", "structure": {"cell": {"a": 6.049, "b": 8.719, "c": 11.277, "alpha": 70.55, "beta": 84.98, "gamma": 82.33}, "sites": [["Na", "2i", 0.0854, 0.2336, 0.423], ["Na", "2i", 0.093, 0.4724, 0.8522], ["Na", "2i", 0.1829, 0.0799, 0.1546], ["V", "2i", 0.4432, 0.8135, 0.4657], ["H", "2i", 0.0714, 0.8188, 0.065], ["H", "2i", 0.0886, 0.4319, 0.6133], ["H", "2i", 0.1598, 0.5775, 0.3621], ["H", "2i", 0.1691, 0.1299, 0.9006], ["H", "2i", 0.1971, 0.1453, 0.6993], ["H", "2i", 0.3164, 0.5997, 0.9871], ["H", "2i", 0.3532, 0.4163, 0.0754], ["H", "2i", 0.3978, 0.8483, 0.0059], ["H", "2i", 0.4084, 0.7541, 0.1493], ["H", "2i", 0.4122, 0.377, 0.6792], ["H", "2i", 0.4916, 0.5217, 0.7118], ["I", "2i", 0.3461, 0.8674, 0.72], ["O", "2i", 0.0397, 0.5273, 0.3427], ["O", "2i", 0.0833, 0.1917, 0.9498], ["O", "2i", 0.1036, 0.7553, 0.7567], ["O", "2i", 0.1656, 0.0427, 0.7679], ["O", "2i", 0.2402, 0.504, 0.0331], ["O", "2i", 0.2411, 0.7137, 0.4576], ["O", "2i", 0.2752, 0.9763, 0.5496], ["O", "2i", 0.3387, 0.8547, 0.0879], ["O", "2i", 0.3194, 0.2846, 0.5771], ["O", "2i", 0.4129, -0.0056, 0.3198], ["O", "2i", 0.467, 0.7721, 0.8742], ["O", "2i", 0.4448, 0.4114, 0.7497], ["O", "2i", 0.4738, 0.274, 0.3559]], "relaxed_in": "r²SCAN+rVV10", "starting_structure": "a calculated one from the Materials Project"}, "values": {"electron_mass_mₑ": 33, "electron_masses_by_direction_mₑ": {"at 15° from the normal to the ab plane": 14, "at 4° from b": "over 50", "at 16° from a": "over 50"}, "electron_mass_within_layers_mₑ": 31, "electron_density_of_states_mass_mₑ": 14, "effective_density_of_conduction_states_at_300_K_per_cm3": 1.3e+21, "conduction_bottom_at": "Γ", "distance_to_the_next_conduction_band_eV": 0.21, "hole_mass_mₑ": 43, "hole_masses_by_direction_mₑ": {"at 14° from [11−1]": 23, "at 24° from the normal to the bc plane": "over 50", "at 4° from [011]": "over 50"}, "hole_mass_within_layers_mₑ": 35, "hole_density_of_states_mass_mₑ": 16, "effective_density_of_valence_states_at_300_K_per_cm3": 1.7e+21, "valence_top_at": "zone-boundary point k = (0, 0, 0.5)", "distance_to_the_next_valence_band_eV": 0.0}, "ground_state": {"method": "r²SCAN+rVV10", "program": "dft", "energy_above_hull_meV_per_atom": 0, "magnetic_order": "none"}, "notes_on_the_results": {"notes": ["Electrons, whose edge lies at Γ: 13.5 mₑ at 15° from the normal to the ab plane, 84 at 4° from b and 160 at 16° from a, with a harmonic mean of 32.5. Within the layers the mass runs from 17.2 mₑ at 12° from [11−1] to 160 at 16° from a, with a harmonic mean of 31.1, or 25.6 with the heavier counted as 50. Their density-of-states mass, with all bands and valleys, is 14.0 mₑ. At the edge's own wavevector, the next band lies 0.29 eV higher. Among the states within 0.1 eV of the edge, that vertical distance falls to about 0.21 eV.", "Holes, whose edge lies at the zone-boundary point k = (0, 0, 0.5): 23.2 mₑ at 14° from [11−1], 65 at 24° from the normal to the bc plane and 84 at 4° from [011], with a harmonic mean of 42.6. Within the layers the mass runs from 24.2 mₑ along [11−1] to 66 at 29° from a, with a harmonic mean of 35.4, or 32.6 with the heavier counted as 50. Their density-of-states mass, with all bands and valleys, is 16.3 mₑ. At the edge's own wavevector, the next band lies 0.05 eV lower. Among the states within 0.1 eV of the edge, that vertical distance falls to zero.", "HSE06 puts the valence top at Γ, so the holes' masses may differ from these."], "on_the_method": {"known_error": "We have no test on bands as narrow as its electrons' and holes', whose masses depend strongly on the functional, and whose real carriers often hop as small polarons."}}, "run_times": {"this_property": ["r²SCAN+rVV10 single point with band energies, 5 runs (58 atoms, 24 k-points): from 13 s (bands at 1 k-point) to 65 s (bands at 320 k-points) on 16 vCPUs (AMD EPYC), summing to 3.4 min.", "BoltzTraP2, band interpolation and Boltzmann transport (58 atoms, 10 bands, 110 irreducible k-points): 3 s on 4 vCPUs (AMD EPYC).", "Together these used 55 vCPU-minutes."]}}